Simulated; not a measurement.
{"formula": "Mn3O5F", "space_group": "C2/m", "property": "magnetic moments under pressure", "method": {"name": "r²SCAN+U (U = 1.7 eV on Mn), from cells of slightly less and more volume with the shape and atoms relaxed, at 0 K", "program": "dft", "known_error": "In our tests of r²SCAN on three strongly magnetic metals, the net moment's fall with pressure was within 12% of the measured one in two of them, but three times too small in YFe₂, and in 29 crystals whose d ln m/d ln V was 1 or more, another meta-GGA found no magnetic order in half, and typically differed by a factor of two in the rest."}, "notes": ["The remaining notes are on the crystal's structure and ground state.", "r²SCAN+U can choose the wrong magnetic order, or give one to a crystal that really has none."], "caution": "The crystal's structure or ground state is in some doubt; see the notes after the results.", "values": {"log_moment_slope_with_log_volume": 0.49, "hydrostatic_bulk_modulus_GPa": 204}, "structure": {"cell": {"a": 8.751, "b": 6.22, "c": 7.041, "beta": 112.95}, "sites": [["Mn", "2a", 0, 0, 0], ["Mn", "2c", 0, 0, 0.5], ["Mn", "4i", 0.3308, 0, 0.3442], ["Mn", "4i", 0.3427, 0, 0.8215], ["O", "4g", 0, 0.3064, 0], ["O", "4i", 0.1042, 0, 0.2987], ["O", "4i", 0.439, 0, 0.6293], ["O", "8j", 0.1679, 0.1939, 0.6699], ["F", "4i", 0.2493, 0, 0.0392]], "relaxed_in": "r²SCAN+U (U = 1.7 eV on Mn)", "starting_structure": "a calculated one from the Materials Project"}, "ground_state": {"method": "r²SCAN+U", "program": "dft", "energy_above_hull_meV_per_atom": 40, "magnetic_order": "ferromagnetic", "kind_of_order_is_decided_in_this_method": false}, "notes_on_the_results": {"notes": ["With 2% less and more volume (steps of 0.02 in ln V), and the shape and atoms relaxed, in the same magnetic order, the pressure changes by +4.30 and −3.85 GPa, which is a bulk modulus of 204 GPa. Each 1% of volume changes a by 0.35%, b by 0.35% and c by 0.38%, and the angles too.", "The integral of the spin density's size, which is 1.23 μB per atom, changes by −0.95% when squeezed and by +1.02% when stretched, so d ln m/d ln V is 0.49. The net moment doesn't change.", "The remaining notes are on the crystal's structure and ground state.", "Another structure of this formula, one from the Materials Project in space group P-1, lies 6 meV per atom below the crystal.", "The crystal comes out as a metal with its U, which suits insulators: a U favours moments, and an order of charges or orbitals that would open a gap can be missed."]}, "run_times": {"this_property": ["r²SCAN+U relaxation in a fixed cell, 7 runs (18 atoms, 486 k-points, spin-polarised): from 39 s (4 steps) to 2.9 min (5 steps) on 16 vCPUs, summing to 13 min."]}}